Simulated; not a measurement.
{"material": "Pnma NiSi(011) on Fm-3m YH₂(111)", "family": "joints between two conductors", "design": {"substrate": "YH2", "film": "NiSi", "fit": 1}, "method": "One abrupt interface between two stoichiometric slabs in vacuum, at 0 K, with the film strained to the substrate. Indices are on the axes of each space group's standard setting. Each crystal was relaxed beforehand in r²SCAN+rVV10 in VASP. The learned potential PET-MAD ranked its faces and endings, and with D3 chose the arrangement, and but for magnetic metals and some other magnets set the film's thinning and inner displacements and each slab's far face, which DFT holds as they are. r²SCAN+rVV10 in our DFT code (PAW, 480 eV, dipole correction) relaxed up to 6 Å on each side of the interface, and the same atoms of each slab alone, for up to three pairs of endings. The values are those of the pair with the highest work of separation less the cost of its two cuts, which is the potential's less what the bare slabs gain in DFT.", "check_against_measurements": {"summary": "The works were compared with published values for 30 pairs. The 6 pairs of solid elements, whose values rest on estimated surface energies, were 0.27 J/m² off (root mean square), but the 24 of a metal on a carbide, nitride or boride, mostly measured as liquid drops and then raised by 28% (the median by which the solid metals' calculated surface energies exceed their liquids' measured surface tensions), were 1.3 J/m² too high on average, and their differences hardly beat predicting none (1.15 against 1.26 J/m²). The work functions of 41 faces, nearly all of elements, were 0.31 eV off, and 0.11 eV too low on average. Works between other compounds, and the distance, are unchecked. About a fifth of the library was added after this comparison: most of its magnets, ordered alloys and semimetals, every crystal of over 24 atoms, and those with Pr, Nd or a noble gas.", "properties": {"work of separation": {"bar": "missed, with an error in a change of 1.18 J/m², against a bar of 0.45 and 1.44 for predicting no change", "least_change_taken_as_resolved": "1.45 J/m²"}, "contact potential": {"bar": "missed, with an error in a change of 0.41 eV, against a bar of 0.30 and 0.82 for predicting no change", "least_change_taken_as_resolved": "0.45 eV"}}}, "warnings": ["Nothing tests how far the two crystals would react in time, or whether this interface could be grown. Other faces, endings or oxygen contents can give very different values."], "caution": "Some of these results are doubtful; see the notes after them.", "substrate": {"formula": "YH2", "space_group": "Fm-3m", "lattice_lengths_A": [5.192, 5.192, 5.192], "face": "(111)", "cells_in_the_ending": 1, "outer_planes_before_relaxing": "H, Y at 0.7 Å, H at 1.5 Å, H at 3.0 Å", "on_the_relaxed_bare_face": "each element's outermost atom lies at a depth of 0.0 Å for H and 0.9 Å for Y", "bare_work_function_eV": 2.91}, "film": {"formula": "NiSi", "space_group": "Pnma", "lattice_lengths_A": [5.109, 3.329, 5.567], "face": "(011)", "cells_in_the_ending": 1, "outer_planes_before_relaxing": "Si₂, Ni₂ at 0.8 Å, Ni₂ at 1.1 Å, Si₂ at 1.9 Å", "on_the_relaxed_bare_face": "each element's outermost atom lies at a depth of 0.0 Å for Si and 0.8 Å for Ni", "note": "The lattice lengths are the unstrained crystal's, and the bare levels the strained film's.", "bare_work_function_eV": 4.9}, "fit": "3 cells of NiSi(011) on 8 of YH₂(111), with [01-1] along [1-21], in 93.4 Å² and 216 atoms; the film is strained by −2.0% and −4.2% in the plane and +3.4% along its normal", "values": {"work_of_separation_J_per_m2": 2.21, "shortest_distance_across_A": 1.77, "contact_potential_eV": 1.99}, "standard_errors": {}, "definitions": {"work_of_separation_J_per_m2": "The energy to part the interface into two relaxed slabs, with the film still strained.", "shortest_distance_across_A": "The shortest distance between an atom of the substrate and one of the film.", "contact_potential_eV": "The film's work function less the substrate's, on the bare faces that join."}, "search": ["the learned potential PET-MAD, with D3's dispersion, relaxed 32 placings, and has a work of separation of 2.44 J/m² for this one", "YH₂ ends, before relaxing and in one cell of its face, in H, Y at 0.7 Å, H at 1.5 Å, H at 3.0 Å", "NiSi ends, before relaxing and in one cell of its face, in Si₂, Ni₂ at 0.8 Å, Ni₂ at 1.1 Å, Si₂ at 1.9 Å"], "other_endings": [], "bonding": "shortest distance across 1.77 Å (Si–H, the film's atom first); contacts within 1.17 times their covalent radii and 0.7 Å of both atoms' shortest: Si–Y 12.9 per nm² at 2.86–3.48 Å, Ni–Y 12.9 per nm² at 3.08–3.53 Å", "structure": {"cell_A": [[0.0, 6.358, 0.0], [-14.684, 0.0, 0.0], [0.0, 0.0, 40.32]], "symbols": "H Y H H Y H H Y H H Y H H Y H H Y H H Y H H Y H H Y H H Y H H Y H H Y H H Y H H Y H H Y H H Y H H Y H H Y H H Y H H Y H H Y H H Y H H Y H H Y H H Y H H Y H H Y H H Y H H Y H H Y H H Y H H Y H Si Si Ni Ni Ni Ni Si Si Si Si Ni Ni Ni Ni Si Si Si Si Ni Ni Ni Ni Si Si Si Si Ni Ni Ni Ni Si Si Si Si Ni Ni Ni Ni Si Si Si Si Ni Ni Ni Ni Si Si Si Si Ni Ni Ni Ni Si Si Si Si Ni Ni Ni Ni Si Si Si Si Ni Ni Ni Ni Si Si Si Si Ni Ni Ni Ni Si Si Si Si Ni Ni Ni Ni Si Si Si Si Ni Ni Ni Ni Si Si Si Si Ni Ni Ni Ni Si Si Si Si Ni Ni Ni Ni Si Si Si Si Ni Ni Ni Ni Si Si", "substrate_atoms": 96, "positions_from_the_learned_potential_A": [[-11.02, 2.12, 7.35], [-11.02, 6.35, 8.28], [-9.19, 1.06, 8.96], [-11.02, 6.36, 10.47], [-9.19, 1.06, 11.25], [-11.02, 2.12, 11.99], [-9.17, 1.09, 13.51], [-11.01, 2.14, 14.2], [-11.01, 0.04, 14.99], [-11.09, 2.12, 16.47], [-10.94, 0.06, 17.25], [-9.18, 1.18, 16.56], [-12.86, 5.3, 7.35], [-12.86, 3.17, 8.28], [-11.03, 4.24, 8.96], [-12.86, 3.18, 10.47], [-11.02, 4.24, 11.25], [-12.86, 5.3, 11.99], [-11.02, 4.26, 13.51], [-12.87, 5.34, 14.22], [-12.86, 3.22, 14.92], [-12.91, 5.48, 16.46], [-12.81, 3.3, 17.13], [-11.0, 4.36, 16.53], [-7.35, 2.12, 7.35], [-7.35, 6.35, 8.28], [-5.52, 1.06, 8.96], [-7.35, 6.36, 10.47], [-5.52, 1.06, 11.25], [-7.35, 2.12, 11.99], [-5.51, 1.05, 13.51], [-7.32, 2.16, 14.22], [-7.33, 0.03, 14.92], [-7.28, 2.3, 16.46], [-7.37, 0.12, 17.13], [-5.5, 0.98, 17.57], [-9.18, 5.3, 7.35], [-9.19, 3.17, 8.28], [-7.36, 4.24, 8.96], [-9.19, 3.18, 10.47], [-7.35, 4.24, 11.25], [-9.19, 5.3, 11.99], [-7.34, 4.26, 13.51], [-9.18, 5.31, 14.2], [-9.18, 3.22, 14.99], [-9.1, 5.3, 16.47], [-9.24, 3.24, 17.25], [-7.29, 4.37, 17.76], [-3.68, 2.12, 7.35], [-3.68, 6.35, 8.28], [-1.85, 1.06, 8.96], [-3.68, 6.36, 10.47], [-1.84, 1.06, 11.25], [-3.68, 2.12, 11.99], [-1.85, 1.04, 13.53], [-3.69, 2.1, 14.24], [-3.66, 6.31, 15.03], [-3.73, 2.0, 16.43], [-3.66, 6.26, 17.31], [-1.81, 0.95, 16.91], [-5.51, 5.3, 7.35], [-5.52, 3.17, 8.28], [-3.69, 4.24, 8.96], [-5.52, 3.18, 10.47], [-3.68, 4.24, 11.25], [-5.51, 5.3, 11.99], [-3.67, 4.22, 13.53], [-5.5, 5.28, 14.24], [-5.49, 3.17, 15.06], [-5.58, 5.27, 16.48], [-5.44, 3.07, 17.49], [-3.68, 4.13, 16.89], [-0.01, 2.12, 7.35], [-0.01, 6.35, 8.28], [-12.86, 1.06, 8.96], [-0.01, 6.36, 10.47], [-12.86, 1.06, 11.25], [-0.01, 2.12, 11.99], [-12.85, 1.08, 13.51], [-0.0, 2.1, 14.23], [-0.02, 6.35, 15.06], [-14.6, 2.09, 16.48], [-0.06, 6.24, 17.49], [-12.89, 1.19, 17.75], [-1.84, 5.3, 7.35], [-1.84, 3.17, 8.28], [-0.01, 4.24, 8.96], [-1.84, 3.18, 10.47], [-0.01, 4.24, 11.25], [-1.84, 5.3, 11.99], [-0.0, 4.23, 13.51], [-1.82, 5.28, 14.24], [-1.84, 3.13, 15.02], [-1.76, 5.18, 16.43], [-1.83, 3.08, 17.31], [-14.68, 4.16, 17.6], [-5.63, 5.77, 32.97], [-4.76, 2.6, 32.97], [-6.47, 3.84, 32.2], [-8.82, 0.66, 32.2], [-6.33, 1.28, 31.91], [-4.05, 4.46, 31.9], [-7.29, 5.73, 31.1], [-8.0, 2.54, 31.1], [-5.53, 3.99, 30.16], [-4.86, 0.81, 30.16], [-6.48, 2.11, 29.3], [-8.8, 5.29, 29.3], [-6.36, 5.84, 28.96], [-4.03, 2.66, 28.96], [-7.29, 3.94, 28.12], [-7.99, 0.76, 28.11], [-5.54, 2.17, 27.22], [-4.85, 5.35, 27.22], [-6.47, 0.28, 26.37], [-8.81, 3.46, 26.37], [-6.37, 4.03, 26.03], [-4.02, 0.85, 26.03], [-7.29, 2.14, 25.18], [-7.99, 5.32, 25.18], [-5.56, 0.36, 24.29], [-4.85, 3.55, 24.29], [-6.48, 4.83, 23.43], [-8.81, 1.61, 23.43], [-6.35, 2.18, 23.1], [-4.04, 5.39, 23.11], [-7.32, 0.31, 22.15], [-7.99, 3.45, 22.3], [-5.54, 4.98, 21.33], [-4.85, 1.74, 21.35], [-6.46, 3.04, 20.56], [-8.82, 6.19, 20.34], [-6.33, 0.44, 20.09], [-4.02, 3.7, 20.23], [-7.22, 4.8, 19.44], [-8.04, 1.77, 19.4], [-10.52, 5.77, 32.97], [-9.65, 2.6, 32.97], [-11.36, 3.84, 32.2], [-13.71, 0.66, 32.2], [-11.23, 1.28, 31.91], [-8.95, 4.46, 31.9], [-12.18, 5.73, 31.1], [-12.89, 2.54, 31.1], [-10.42, 3.99, 30.16], [-9.75, 0.81, 30.16], [-11.38, 2.11, 29.3], [-13.69, 5.29, 29.3], [-11.26, 5.84, 28.96], [-8.92, 2.66, 28.96], [-12.18, 3.94, 28.12], [-12.89, 0.76, 28.11], [-10.44, 2.17, 27.22], [-9.74, 5.35, 27.22], [-11.36, 0.28, 26.37], [-13.71, 3.46, 26.37], [-11.26, 4.03, 26.03], [-8.91, 0.85, 26.03], [-12.18, 2.14, 25.18], [-12.89, 5.32, 25.18], [-10.44, 0.33, 24.28], [-9.73, 3.51, 24.29], [-11.37, 4.78, 23.44], [-13.69, 1.65, 23.43], [-11.25, 2.18, 23.07], [-8.92, 5.36, 23.07], [-12.19, 0.27, 22.3], [-12.85, 3.49, 22.15], [-10.47, 4.92, 21.29], [-9.71, 1.74, 21.29], [-11.36, 3.01, 20.34], [-13.71, 6.22, 20.55], [-11.26, 0.46, 20.27], [-8.92, 3.64, 20.28], [-12.13, 4.94, 19.39], [-12.95, 1.62, 19.44], [-0.74, 5.77, 32.97], [-14.54, 2.6, 32.97], [-1.57, 3.84, 32.2], [-3.92, 0.66, 32.2], [-1.44, 1.28, 31.91], [-13.84, 4.46, 31.9], [-2.39, 5.73, 31.1], [-3.1, 2.54, 31.1], [-0.64, 3.99, 30.16], [-14.65, 0.81, 30.16], [-1.59, 2.11, 29.3], [-3.9, 5.29, 29.3], [-1.47, 5.84, 28.96], [-13.82, 2.66, 28.96], [-2.39, 3.94, 28.12], [-3.1, 0.76, 28.11], [-0.65, 2.17, 27.22], [-14.64, 5.35, 27.22], [-1.57, 0.28, 26.37], [-3.92, 3.46, 26.37], [-1.47, 4.03, 26.03], [-13.81, 0.85, 26.03], [-2.39, 2.14, 25.18], [-3.1, 5.32, 25.18], [-0.64, 0.37, 24.29], [-14.62, 3.54, 24.29], [-1.58, 4.82, 23.46], [-3.91, 1.64, 23.46], [-1.46, 2.21, 23.11], [-13.83, 5.36, 23.1], [-2.39, 0.31, 22.28], [-3.1, 3.49, 22.28], [-0.64, 4.93, 21.34], [-14.64, 1.8, 21.33], [-1.62, 3.04, 20.54], [-3.88, 6.22, 20.53], [-1.47, 0.52, 20.23], [-13.85, 3.63, 20.09], [-2.26, 4.93, 19.48], [-3.23, 1.75, 19.48]], "relaxed_positions_A": [[-11.02, 2.12, 7.35], [-11.02, 6.35, 8.28], [-9.19, 1.06, 8.96], [-11.02, 6.36, 10.47], [-9.19, 1.06, 11.25], [-11.02, 2.12, 11.99], [-9.18, 1.09, 13.5], [-11.02, 2.14, 14.18], [-11.01, 0.05, 15.0], [-11.08, 2.14, 16.48], [-10.96, 0.08, 17.25], [-9.19, 1.17, 16.58], [-12.86, 5.3, 7.35], [-12.86, 3.17, 8.28], [-11.03, 4.24, 8.96], [-12.86, 3.18, 10.47], [-11.02, 4.24, 11.25], [-12.86, 5.3, 11.99], [-11.03, 4.27, 13.5], [-12.88, 5.36, 14.2], [-12.87, 3.22, 14.93], [-12.9, 5.44, 16.44], [-12.83, 3.3, 17.13], [-11.01, 4.35, 16.56], [-7.35, 2.12, 7.35], [-7.35, 6.35, 8.28], [-5.52, 1.06, 8.96], [-7.35, 6.36, 10.47], [-5.52, 1.06, 11.25], [-7.35, 2.12, 11.99], [-5.52, 1.05, 13.5], [-7.33, 2.18, 14.2], [-7.34, 0.04, 14.93], [-7.29, 2.26, 16.44], [-7.37, 0.12, 17.14], [-5.49, 1.0, 17.48], [-9.18, 5.3, 7.35], [-9.19, 3.17, 8.28], [-7.36, 4.24, 8.96], [-9.19, 3.18, 10.47], [-7.35, 4.24, 11.25], [-9.19, 5.3, 11.99], [-7.36, 4.27, 13.49], [-9.18, 5.32, 14.18], [-9.18, 3.23, 15.0], [-9.12, 5.32, 16.48], [-9.24, 3.25, 17.26], [-7.3, 4.35, 17.71], [-3.68, 2.12, 7.35], [-3.68, 6.35, 8.28], [-1.85, 1.06, 8.96], [-3.68, 6.36, 10.47], [-1.84, 1.06, 11.25], [-3.68, 2.12, 11.99], [-1.85, 1.05, 13.51], [-3.7, 2.1, 14.2], [-3.67, 6.31, 15.01], [-3.72, 2.02, 16.42], [-3.67, 6.27, 17.3], [-1.82, 0.96, 16.97], [-5.51, 5.3, 7.35], [-5.52, 3.17, 8.28], [-3.69, 4.24, 8.96], [-5.52, 3.18, 10.47], [-3.68, 4.24, 11.25], [-5.51, 5.3, 11.99], [-3.67, 4.22, 13.51], [-5.52, 5.28, 14.21], [-5.49, 3.18, 15.06], [-5.57, 5.27, 16.48], [-5.46, 3.07, 17.46], [-3.69, 4.14, 16.98], [-0.01, 2.12, 7.35], [-0.01, 6.35, 8.28], [-12.86, 1.06, 8.96], [-0.01, 6.36, 10.47], [-12.86, 1.06, 11.25], [-0.01, 2.12, 11.99], [-12.84, 1.09, 13.49], [0.0, 2.1, 14.21], [-0.02, 6.36, 15.07], [-14.63, 2.1, 16.48], [-0.05, 6.25, 17.46], [-12.89, 1.17, 17.71], [-1.84, 5.3, 7.35], [-1.84, 3.17, 8.28], [-0.01, 4.24, 8.96], [-1.84, 3.18, 10.47], [-0.01, 4.24, 11.25], [-1.84, 5.3, 11.99], [0.0, 4.23, 13.5], [-1.82, 5.28, 14.2], [-1.85, 3.13, 15.01], [-1.79, 5.2, 16.42], [-1.85, 3.09, 17.3], [-14.71, 4.18, 17.48], [-5.63, 5.68, 33.0], [-4.76, 2.51, 33.0], [-6.47, 3.75, 32.23], [-8.82, 0.57, 32.23], [-6.33, 1.19, 31.93], [-4.05, 4.37, 31.93], [-7.29, 5.63, 31.13], [-8.0, 2.45, 31.13], [-5.53, 3.9, 30.19], [-4.86, 0.72, 30.19], [-6.48, 2.01, 29.33], [-8.8, 5.2, 29.33], [-6.36, 5.75, 28.99], [-4.03, 2.57, 28.99], [-7.29, 3.85, 28.15], [-8.0, 0.67, 28.14], [-5.54, 2.08, 27.25], [-4.85, 5.26, 27.25], [-6.47, 0.19, 26.4], [-8.81, 3.37, 26.4], [-6.37, 3.94, 26.06], [-4.02, 0.76, 26.06], [-7.29, 2.05, 25.21], [-7.99, 5.23, 25.21], [-5.56, 0.32, 24.3], [-4.84, 3.49, 24.31], [-6.47, 4.78, 23.47], [-8.81, 1.56, 23.45], [-6.35, 2.14, 23.11], [-4.03, 5.34, 23.13], [-7.33, 0.26, 22.2], [-7.98, 3.41, 22.31], [-5.54, 4.98, 21.35], [-4.84, 1.76, 21.33], [-6.46, 3.04, 20.55], [-8.81, 6.19, 20.33], [-6.35, 0.44, 20.15], [-4.02, 3.71, 20.25], [-7.19, 4.81, 19.42], [-8.02, 1.77, 19.39], [-10.52, 5.68, 33.0], [-9.65, 2.51, 33.0], [-11.36, 3.75, 32.23], [-13.71, 0.57, 32.23], [-11.23, 1.19, 31.93], [-8.95, 4.37, 31.93], [-12.18, 5.63, 31.13], [-12.89, 2.45, 31.13], [-10.42, 3.9, 30.19], [-9.75, 0.72, 30.19], [-11.38, 2.01, 29.33], [-13.69, 5.2, 29.33], [-11.26, 5.75, 28.99], [-8.92, 2.57, 28.99], [-12.18, 3.85, 28.15], [-12.89, 0.67, 28.14], [-10.44, 2.08, 27.25], [-9.74, 5.26, 27.25], [-11.36, 0.19, 26.4], [-13.71, 3.37, 26.4], [-11.26, 3.94, 26.06], [-8.92, 0.76, 26.06], [-12.18, 2.05, 25.21], [-12.89, 5.23, 25.21], [-10.44, 0.28, 24.3], [-9.74, 3.46, 24.3], [-11.37, 4.74, 23.45], [-13.7, 1.6, 23.47], [-11.25, 2.13, 23.08], [-8.92, 5.31, 23.08], [-12.2, 0.23, 22.31], [-12.85, 3.44, 22.2], [-10.49, 4.93, 21.27], [-9.69, 1.75, 21.27], [-11.36, 3.01, 20.33], [-13.72, 6.22, 20.55], [-11.27, 0.48, 20.29], [-8.9, 3.66, 20.29], [-12.15, 4.95, 19.39], [-12.99, 1.63, 19.42], [-0.74, 5.68, 33.0], [-14.54, 2.51, 33.0], [-1.57, 3.75, 32.23], [-3.92, 0.57, 32.23], [-1.44, 1.19, 31.93], [-13.84, 4.37, 31.93], [-2.39, 5.63, 31.13], [-3.1, 2.45, 31.13], [-0.64, 3.9, 30.19], [-14.65, 0.72, 30.19], [-1.59, 2.01, 29.33], [-3.9, 5.2, 29.33], [-1.47, 5.75, 28.99], [-13.82, 2.57, 28.99], [-2.39, 3.85, 28.15], [-3.1, 0.67, 28.14], [-0.65, 2.08, 27.25], [-14.64, 5.26, 27.25], [-1.57, 0.19, 26.4], [-3.92, 3.37, 26.4], [-1.47, 3.94, 26.06], [-13.81, 0.76, 26.06], [-2.4, 2.05, 25.21], [-3.1, 5.23, 25.21], [-0.65, 0.31, 24.31], [-14.62, 3.5, 24.3], [-1.57, 4.77, 23.47], [-3.92, 1.59, 23.47], [-1.46, 2.16, 23.13], [-13.82, 5.32, 23.11], [-2.4, 0.27, 22.29], [-3.09, 3.45, 22.29], [-0.65, 4.93, 21.33], [-14.63, 1.8, 21.35], [-1.61, 3.05, 20.53], [-3.88, 6.23, 20.54], [-1.47, 0.53, 20.25], [-13.82, 3.62, 20.15], [-2.26, 4.94, 19.46], [-3.24, 1.76, 19.46]], "largest_force_eV_per_A": 0.04}, "notes_on_the_results": {"warnings": ["The joined cell has rearranged, moving an atom of H in YH₂ by 1.4 Å, and another search could end elsewhere."]}, "run_times": ["structure search with the learned potential PET-MAD and D3 (216 atoms): 439 s on 16 vCPUs (AMD EPYC).", "r²SCAN+rVV10 relaxation of a slab in our DFT code, 3 runs (96 to 216 atoms): 118 to 772 s each on 16 vCPUs (AMD EPYC, Intel Xeon).", "r²SCAN+rVV10 single point of a slab in our DFT code, 3 runs (96 to 216 atoms): 34 to 319 s each on 16 vCPUs (AMD EPYC)."]}